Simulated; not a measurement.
{"formula": "Ba3SnCl8", "space_group": "I4/mmm", "property": "Bader charges", "method": {"name": "r²SCAN+rVV10, with Bader's analysis of the density", "program": "our DFT code", "known_error": "In our tests on over 100 crystals, our DFT code's and VASP's mean charges of an element differed by 0.01 e in the median, and by about 0.3 e at most, in perchlorates, where our DFT code's match a calculation with all the electrons."}, "notes": ["A Bader charge is not an oxidation state: in a salt it's usually smaller, and in an alloy it also counts how the atoms share the space.", "Our own script averages the atoms' charges, and gives any maximum of the density on a bond between two like atoms of a non-metal or metalloid to those atoms.", "The values leave out spin–orbit coupling.", "The remaining notes are on the crystal's structure and ground state.", "The gap of a halide in r²SCAN+rVV10 is typically 25 to 35% too narrow, by our tests.", "With spin–orbit coupling a gap in r²SCAN+rVV10 is usually too narrow, so it needn't be nearer the real one than the gap without."], "values": {"mean_charges_e": {"Ba": 1.62, "Sn": 1.41, "Cl": -0.78}, "mean_basin_volumes_Å3": {"Ba": 26.2, "Sn": 22.8, "Cl": 31.9}}, "structure": {"cell": {"a": 7.185, "c": 14.352}, "sites": [["Ba", "2a", 0, 0, 0], ["Ba", "4d", 0, 0.5, 0.25], ["Sn", "2b", 0, 0, 0.5], ["Cl", "16m", 0.2426, 0.2426, 0.3784]], "relaxed_in": "r²SCAN+rVV10", "starting_structure": "a calculated one, made by putting other elements into a structure from the Materials Project or the Crystallography Open Database and relaxing it with the learned potential PET-OMat"}, "ground_state": {"method": "r²SCAN+rVV10", "program": "our DFT code", "energy_above_hull_meV_per_atom": 38, "magnetic_order": "none"}, "notes_on_the_results": {"notes": ["The basins leave out 4% of the cell, where the density is under 0.001 electrons per bohr³."]}, "run_times": {"this_property": ["Our DFT code, r²SCAN+rVV10 single point with Bader charges (12 atoms, 147 k-points): 23 s on 4 vCPUs (Intel Xeon)."]}}